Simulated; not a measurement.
{"formula": "PtTi6N4", "space_group": "Cmcm", "property": "optical response and colour of a metal", "method": {"name": "r²SCAN", "program": "dft", "known_error": "In our tests on 21 metals, its reflectance near 633 nm missed the measured one by 4 percentage points in the median, but by 19 to 28 in copper, TiN and AuAl₂, and in an earlier test by 38 in VN."}, "notes": ["The spectrum is that of independent particles, without local fields or spin–orbit coupling. The free electrons' damping isn't calculated, but taken as 0.1 eV. The transitions between bands are smeared by 0.1 eV, and their lifetimes, which would smooth peaks and dips, are left out.", "A reflectance is a flat surface's at normal incidence, and the colour is that of its mirror reflection in daylight. They and ε are means over polarisations. The film is free-standing and has that mean ε, and the sunlight is AM1.5G. The sphere is far smaller than the wavelength, and a value for a range is a mean over photon energy.", "The lowest plasmon is taken as the first energy at which ε₁ rises through zero with an ε₂ under 2, or under 5 if that zero is sharp. The strongest peak of energy loss can lie far higher. Over 8 eV ε₁ often grazes zero, so the plasmon can be many eV wide, and another zero could have counted. Its energy hasn't been tested against measurement."], "values": {"unscreened_plasma_energy_of_free_electrons_eV": 3.19, "least_unscreened_plasma_energy_over_polarisations_eV": 2.02, "polarisation_of_plasmon_and_onset": "along a", "lowest_plasmon_eV": 11.86, "interband_onset_eV": null, "reflectance_percent": {"450 nm": 50, "550 nm": 52, "633 nm": 57, "650 nm": 58}, "permittivity_at_633_nm": {"ε1": -4.4, "ε2": 17}, "interband_ε2": {"0.5 eV": 96, "0.75 eV": 54, "1 eV": 36, "1.25 eV": 28, "1.5 eV": 25, "2 eV": 16, "3 eV": 10, "5 eV": 8.8}, "plasmonic_quality_−ε1/ε2_at_633_nm": 0.26, "colour_CIELAB": {"L*": 78, "a*": 2, "b*": 3, "C*": 3}, "sunlight_absorbed_by_an_opaque_piece_percent": 39, "daylight_through_a_10_nm_film_percent": 28, "width_of_hyperbolic_range_eV": 0.0, "absorption_of_a_small_sphere_in_water_um2_per_um3": {"400 to 700 nm": 19, "700 to 1350 nm": 5.0}, "mean_interband_ε2_from_800_to_2500_nm": 43}, "structure": {"cell": {"a": 3.044, "b": 10.289, "c": 16.014}, "sites": [["Pt", "4c", 0, 0.1637, 0.25], ["Ti", "4a", 0, 0, 0], ["Ti", "4c", 0, 0.8605, 0.25], ["Ti", "8f", 0, 0.2784, 0.0778], ["Ti", "8f", 0, 0.4639, 0.6467], ["N", "8f", 0, 0.0935, 0.6201], ["N", "8f", 0, 0.3626, 0.5391]], "relaxed_in": "r²SCAN", "starting_structure": "a calculated one from the Alexandria database"}, "ground_state": {"method": "r²SCAN", "program": "dft", "energy_above_hull_meV_per_atom": 23, "magnetic_order": "none"}, "notes_on_the_results": {"notes": ["The free electrons' plasma energy is 3.19 eV (4.3 along a, 2.8 along b and 2.0 along c). The plasmon is given for light polarised along a, where the crystal conducts best. That polarisation's ε₁ first rises through zero at 3.13 eV, but with an ε₂ of 9.4 that is too damped to count as a plasmon. The lowest zero that is sharp, or has little loss, is the plasmon at 11.86 eV.", "Up to 8 eV, the mean ε₂ of the transitions between bands has a local peak of 9.1 at 4.9 eV. For light polarised along a, the ε₂ of the transitions between bands is already over 1 at 0.3 eV, the lowest energy that is looked at, so no onset is given. A clear window, in which it stays under 1 just above the plasmon, is looked for only where the plasmon lies under 5 eV.", "At 633 nm, depending on the polarisation, it reflects 60% along a, 52% along b and 60% along c, a contrast of 8 points.", "Between 0.5 and 5 eV, a small sphere of it in water absorbs with its most prominent peak at 3.69 eV, where its cross-section for each volume is 45 μm² per μm³ and ε is −0.46 + 6.1i for the polarisation that absorbs most. The sphere's plasmon needs ε₁ near −3.5 and a small ε₂.", "From 0.3 eV, the lowest energy that is looked at, to 1.35 eV, ε₁ is negative for one polarisation and positive for another, and that is the widest of several such stretches. But to count as hyperbolic it has to be larger in size than ε₂ in both, and no such range is 0.05 eV wide. Within that stretch it comes nearest at 0.75 eV, where ε is −73 + 66i along a, −21 + 52i along b and 15 + 51i along c."]}, "run_times": {"this_property": ["r²SCAN single point with independent-particle optics (22 atoms, 300 k-points, 264 bands, k·p interpolation between the k-points): 2.2 min on 16 vCPUs (AMD EPYC)."]}}